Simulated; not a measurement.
{"formula": "Y6C3TeS2", "space_group": "C2/m", "property": "orbital make-up of the electronic states", "method": {"name": "r²SCAN, with Löwdin's projections of the states", "program": "our DFT code", "known_error": "In our tests on 61 crystals, our DFT code and VASP agreed within 0.05 eV on a centre and 1 point on a share nine times in ten, but another choice of orbitals often changes a share by 10 to 60% of itself, and typically moves a centre by 0.1 eV, or by 0.3 for an early metal's d and 0.7 for a metal's p."}, "notes": ["Our DFT code projects the states on free atoms' orbitals, made orthogonal by Löwdin's method, and our own script averages over energy, so counts and shares are approximate.", "A shell's centre is the mean energy of the middle 80% of its filled states, over all its element's atoms, and its marks are the means around their 10% and 90% points. Its count includes its share of the bonds, so a formally empty shell has one too.", "Energies are from the Fermi level, and states are counted down to −17 eV. A shell may have gaps between its marks, so its centre is a mean and needn't be a level. Weight in a distant band can pull a mark far out, and the centre too.", "Densities of states are of both spins, and are converged to about 5%, except beside narrow peaks and in dips. Those at the Fermi level are averaged over about 0.1 eV, so beside a steep edge they take in its tail.", "The rest of the states lies in shells that aren't named, such as most elements' outer s, or in no orbital, as between the atoms. Most metals' empty p shells aren't projected on, so their neighbours' counts and shares take in part of that weight.", "The d shell of Y is wide enough to take in part of the neighbours' states, so its weight in the filled states and at the Fermi level can be too high.", "These states are calculated without spin–orbit coupling, which would split Te 5p."], "caution": "The crystal's structure or ground state is in some doubt; see the notes after the results.", "values": {"filled_shells": {"Y 4d": {"electrons_per_atom": 1.9, "centre_eV": null, "lower_mark_eV": null, "upper_mark_eV": -0.9}, "C 2p": {"electrons_per_atom": 3.4, "centre_eV": -1.24, "lower_mark_eV": -2.1, "upper_mark_eV": -0.8}, "Te 5s": {"electrons_per_atom": 1.6, "centre_eV": -11.6, "lower_mark_eV": -11.9, "upper_mark_eV": -10.3}, "Te 5p": {"electrons_per_atom": 4.5, "centre_eV": -3.12, "lower_mark_eV": -4.6, "upper_mark_eV": -1.3}, "S 3p": {"electrons_per_atom": 4.8, "centre_eV": -3.63, "lower_mark_eV": -4.6, "upper_mark_eV": -2.1}}, "states_at_the_fermi_level_per_eV_per_atom": 0.016, "mean_states_per_eV_per_atom_in_ranges_from_the_fermi_level": {"−1.5 to 0 eV": 0.7, "−0.3 to 0 eV": 0.021, "0 to 0.3 eV": 0.034, "0 to 1.5 eV": 0.17}, "shares_at_the_fermi_level_percent": {"Y 4d": 66, "C 2p": 15, "Te 5p": 11, "S 3p": 4, "the rest": 3}, "states_at_the_fermi_level_per_eV_per_atom_of_its_element": {"Y 4d": 0.021, "C 2p": 0.01, "Te 5s": 0.0, "Te 5p": 0.022, "S 3p": 0.004}}, "structure": {"cell": {"a": 17.083, "b": 3.771, "c": 7.879, "beta": 106.78}, "sites": [["Y", "4i", 0.1602, 0, 0.1038], ["Y", "4i", 0.1811, 0, 0.564], ["Y", "4i", 0.4886, 0, 0.7859], ["C", "2a", 0, 0, 0], ["C", "4i", 0.3313, 0, 0.671], ["Te", "2c", 0, 0, 0.5], ["S", "4i", 0.3326, 0, 0.1657]], "relaxed_in": "r²SCAN", "starting_structure": "a calculated one from the Alexandria database"}, "ground_state": {"method": "r²SCAN", "program": "our DFT code", "energy_above_hull_meV_per_atom": 42, "magnetic_order": "none"}, "notes_on_the_results": {"notes": ["Part of Y 4d lies far down, among the s bands, which pull its lower mark down to −9.3 eV, and can pull its centre too, which comes out at −2.81 eV, so neither is given as a value.", "Within 1.5 eV of the Fermi level the density of states, per eV and atom and averaged over about 0.1 eV, is highest (1.73) at −0.95 eV. It stays above half of that from −1.28 to −0.73 eV. Within 1.5 eV of the Fermi level it is lowest (0.010) at −0.05 eV.", "The remaining notes are on the crystal's structure and ground state.", "The ground state's bands, in r²SCAN, touch or overlap only slightly, and that functional can close a real gap."]}, "run_times": {"this_property": ["Our DFT code, r²SCAN single point with density of states (12 atoms, 500 k-points, 2,916-point k-mesh for the density of states): 75 s on 16 vCPUs (AMD EPYC)."]}}